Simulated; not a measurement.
{"formula": "MgGa2TiO6", "space_group": "R3", "property": "band gap under pressure", "method": {"name": "r²SCAN, from cells of slightly less and more volume with the shape and atoms relaxed, at 0 K", "program": "dft", "known_error": "In our tests of r²SCAN on nine mostly stiff crystals without moments, the gap's dE/d ln V was on average 1.0 eV from the measured one and its dE/dP 7 meV per GPa, though a soft crystal's error per GPa can be many times that."}, "notes": ["The remaining notes are on the crystal's structure and ground state.", "In a wide-gap oxide of Ti, V, Nb, Ta, Mo or W, the gap in r²SCAN is typically 0 to 15% below the measured edge of absorption, by our tests."], "structure": {"cell": {"a": 5.025, "c": 13.615}, "sites": [["Mg", "3a", 0, 0, 0], ["Ga", "3a", 0, 0, 0.2144], ["Ga", "3a", 0, 0, 0.7078], ["Ti", "3a", 0, 0, 0.5004], ["O", "9b", 0.002, 0.315, 0.1079], ["O", "9b", 0.0445, 0.6803, 0.2713]], "relaxed_in": "r²SCAN", "starting_structure": "a calculated one from the Alexandria database"}, "values": {"gap_slope_with_pressure_meV_per_GPa": 11.7, "gap_slope_with_log_volume_eV": -2.4, "least_direct_gap_slope_with_log_volume_eV": -2.61, "hydrostatic_bulk_modulus_GPa": 204}, "ground_state": {"method": "r²SCAN", "program": "dft", "energy_above_hull_meV_per_atom": 55, "band_gap_eV": 3.79, "magnetic_order": "none"}, "notes_on_the_results": {"notes": ["With 2% less and more volume (steps of 0.02 in ln V), and the shape and atoms relaxed, the pressure changes by +4.27 and −3.90 GPa, which is a bulk modulus of 204 GPa. Each 1% of volume changes a by 0.30% and c by 0.40%.", "The r²SCAN gap changes by +49 meV when squeezed and by −47 meV when stretched, so dE/d ln V is −2.40 eV and dE/dP is 11.7 meV per GPa.", "The least direct gap changes by +53 meV when squeezed and by −52 meV when stretched, so its dE/d ln V is −2.61 eV and its dE/dP is 12.8 meV per GPa."]}, "run_times": {"this_property": ["r²SCAN relaxation in a fixed cell, 5 runs (10 atoms, 432 k-points): from 10 s (3 steps) to 18 s (5 steps) on 16 vCPUs (Intel Xeon), summing to 66 s.", "r²SCAN single point with band energies, 3 runs (10 atoms, 98 k-points, bands at 44 k-points): 10 s each on 4 vCPUs (Intel Xeon), summing to 30 s.", "Together these used 20 vCPU-minutes."]}}